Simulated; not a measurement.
{"formula": "SrMgIrGe2", "space_group": "I-4m2", "property": "Bader charges", "method": {"name": "r²SCAN, with Bader's analysis of the density", "program": "our DFT code", "known_error": "In our tests on over 100 crystals, our DFT code's and VASP's mean charges of an element differed by 0.01 e in the median, and by about 0.3 e at most, in perchlorates, where our DFT code's match a calculation with all the electrons."}, "notes": ["A Bader charge is not an oxidation state: in a salt it's usually smaller, and in an alloy it also counts how the atoms share the space.", "Our own script averages the atoms' charges, and gives any maximum of the density on a bond between two like atoms of a non-metal or metalloid to those atoms.", "Electrons between the atoms, as in an electride, count as an atom's unless the density has a maximum there.", "The values leave out spin–orbit coupling."], "values": {"mean_charges_e": {"Sr": 1.37, "Mg": 1.59, "Ir": -1.33, "Ge": -0.81}, "mean_basin_volumes_Å3": {"Sr": 18.3, "Mg": 5.7, "Ir": 27.8, "Ge": 24.6}}, "structure": {"cell": {"a": 4.23, "c": 11.281}, "sites": [["Sr", "2a", 0, 0, 0], ["Mg", "2c", 0, 0.5, 0.25], ["Ir", "2d", 0, 0.5, 0.75], ["Ge", "4e", 0, 0, 0.3804]], "relaxed_in": "r²SCAN", "starting_structure": "a calculated one from the Open Quantum Materials Database"}, "ground_state": {"method": "r²SCAN", "program": "our DFT code", "energy_above_hull_meV_per_atom": 103, "magnetic_order": "none"}, "run_times": {"this_property": ["Our DFT code, r²SCAN single point with Bader charges (5 atoms, 864 k-points): 9 s on 4 vCPUs (AMD EPYC)."]}}